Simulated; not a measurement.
{"series": "Fluorite oxides with 3 La on cation sites and 3 V on cation sites, in a cell of 32 formula units, stress-free", "what_changes": "the host", "about": "These values are gathered from the members' own records, and the series may have further members that aren't given here. A pair of members is compared in the methods that have both. The methods disagree on it if two put it in opposite orders, each by more than any stated margin, and it's otherwise too close to tell if one is within that margin. Signs are counted likewise. A percentage is null where the mean size is within the margin. Agreement between methods doesn't show that they're right.", "quantities": [{"quantity": "the monoclinic (P2₁/c) phase's energy over the polar phase's, in meV per formula unit", "methods_and_checks": ["DFT, from structures that the learned potential PET-MAD proposed. Each semilocal functional has its own relaxations, and any other method is a single point on those of r²SCAN+rVV10. The nearest checks against measurements follow, for r²SCAN+rVV10. The tetragonal phase's energy over the monoclinic's at 0 K, against the heats of that change in hot HfO2 and ZrO2: 28% too high on 2 values (mark 30%); the change is 98% off. This missed our marks. Whether the dopants with which one lab found a high remanent polarisation (Y, La, Sr, Ba, Nd, Sm and Er) favour polar over monoclinic HfO2, at 6.25%, more than those with a low one (Al, Ga, In, Mg, Co and Ni): 42 of 42 pairs go the right way. This met our marks. The order within either group wasn't tested. Which way HfO2's phases move with more Y, Sr, Ba, Mg or Ce, against experiment: 5 of 6 go the right way. This met our marks. The wrong one is Mg's."], "members": [{"member": "Hf0.5Zr0.5O2", "note": "Its own record lists a doubt. The cell that is listed as the polar phase is strongly distorted, and lies 30% of the way to the tetragonal phase.", "r²SCAN+rVV10": 18.7, "r²SCAN": 9.8, "PBEsol": 2.2, "LDA": 10.0, "HSE06": 3.1}, {"member": "HfO2", "note": "The polar phase isn't kept in r²SCAN. Its own record lists a doubt. The cell that is listed as the polar phase is strongly distorted, and lies 25% of the way to the tetragonal phase.", "r²SCAN+rVV10": 13.0, "PBEsol": -2.1, "LDA": 5.2, "HSE06": 0.4}, {"member": "ZrO2", "note": "Its own record lists a doubt. The cell that is listed as the polar phase is strongly distorted, and lies 27% of the way to the tetragonal phase.", "r²SCAN+rVV10": 19.4, "r²SCAN": 9.4, "PBEsol": 2.7, "LDA": 12.5, "HSE06": 1.1}], "agreement": {"margin": 2.0, "all methods": {"on_each_member's_sign": {"agree": 1, "disagree": 1, "too_close_to_tell": 1}, "on_each_pair's_order": {"agree": 1, "disagree": 0, "too_close_to_tell": 2}}, "PBEsol against r²SCAN+rVV10": {"on_each_member's_sign": {"agree": 2, "disagree": 1}, "on_each_pair's_order": {"agree": 2, "disagree": 0, "too_close_to_tell": 1}, "mean_difference": -16.1, "mean_absolute_difference_as_percent_of_the_mean_size": 94.5, "mean_absolute_difference_in_changes_between_members_as_percent_of_their_mean_size": 25.0}, "LDA against r²SCAN+rVV10": {"on_each_member's_sign": {"agree": 3, "disagree": 0}, "on_each_pair's_order": {"agree": 2, "disagree": 0, "too_close_to_tell": 1}, "mean_difference": -7.8, "mean_absolute_difference_as_percent_of_the_mean_size": 45.8, "mean_absolute_difference_in_changes_between_members_as_percent_of_their_mean_size": 28.1}, "HSE06 against r²SCAN+rVV10": {"on_each_member's_sign": {"agree": 1, "disagree": 0, "too_close_to_tell": 2}, "on_each_pair's_order": {"agree": 1, "disagree": 0, "too_close_to_tell": 2}, "mean_difference": -15.5, "mean_absolute_difference_as_percent_of_the_mean_size": 91.0, "mean_absolute_difference_in_changes_between_members_as_percent_of_their_mean_size": 89.1}, "r²SCAN against r²SCAN+rVV10": {"on_each_member's_sign": {"agree": 2, "disagree": 0}, "on_each_pair's_order": {"agree": 0, "disagree": 0, "too_close_to_tell": 1}, "mean_difference": -9.45, "mean_absolute_difference_as_percent_of_the_mean_size": 49.6, "mean_absolute_difference_in_changes_between_members_as_percent_of_their_mean_size": null}}}, {"quantity": "the tetragonal (P4₂/nmc) phase's energy over the polar phase's, in meV per formula unit", "methods_and_checks": ["DFT, from structures that the learned potential PET-MAD proposed. Each semilocal functional has its own relaxations, and any other method is a single point on those of r²SCAN+rVV10. The nearest checks against measurements follow, for r²SCAN+rVV10. The tetragonal phase's energy over the monoclinic's at 0 K, against the heats of that change in hot HfO2 and ZrO2: 28% too high on 2 values (mark 30%); the change is 98% off. This missed our marks. Whether the dopants with which one lab found a high remanent polarisation (Y, La, Sr, Ba, Nd, Sm and Er) favour polar over monoclinic HfO2, at 6.25%, more than those with a low one (Al, Ga, In, Mg, Co and Ni): 42 of 42 pairs go the right way. This met our marks. The order within either group wasn't tested. Which way HfO2's phases move with more Y, Sr, Ba, Mg or Ce, against experiment: 5 of 6 go the right way. This met our marks. The wrong one is Mg's."], "members": [{"member": "Hf0.5Zr0.5O2", "note": "Its own record lists a doubt. The cell that is listed as the polar phase is strongly distorted, and lies 30% of the way to the tetragonal phase. The cell that is listed as tetragonal is so only on average. It has distorted with the cell's own period, and only 62% of the Hf and Zr that could have eight bonds keep them. An undistorted tetragonal phase would lie higher.", "r²SCAN+rVV10": -32.3, "r²SCAN": -25.0, "PBEsol": -29.2, "LDA": -40.0, "HSE06": -26.9}, {"member": "HfO2", "note": "The polar phase isn't kept in r²SCAN. Its own record lists a doubt. The cell that is listed as the polar phase is strongly distorted, and lies 25% of the way to the tetragonal phase. The cell that is listed as tetragonal is so only on average. It has distorted with the cell's own period, and only 62% of the Hf and Zr that could have eight bonds keep them. An undistorted tetragonal phase would lie higher.", "r²SCAN+rVV10": -25.1, "PBEsol": -22.7, "LDA": -30.5, "HSE06": -22.3}, {"member": "ZrO2", "note": "Its own record lists a doubt. The cell that is listed as the polar phase is strongly distorted, and lies 27% of the way to the tetragonal phase. The cell that is listed as tetragonal is so only on average. It has distorted with the cell's own period, and only 69% of the Hf and Zr that could have eight bonds keep them. An undistorted tetragonal phase would lie higher.", "r²SCAN+rVV10": -47.3, "r²SCAN": -41.0, "PBEsol": -42.5, "LDA": -54.4, "HSE06": -40.4}], "agreement": {"margin": 2.0, "all methods": {"on_each_member's_sign": {"agree": 3, "disagree": 0}, "on_each_pair's_order": {"agree": 3, "disagree": 0}}, "PBEsol against r²SCAN+rVV10": {"on_each_member's_sign": {"agree": 3, "disagree": 0}, "on_each_pair's_order": {"agree": 3, "disagree": 0}, "mean_difference": 3.43, "mean_absolute_difference_as_percent_of_the_mean_size": 9.8, "mean_absolute_difference_in_changes_between_members_as_percent_of_their_mean_size": 10.8}, "LDA against r²SCAN+rVV10": {"on_each_member's_sign": {"agree": 3, "disagree": 0}, "on_each_pair's_order": {"agree": 3, "disagree": 0}, "mean_difference": -6.73, "mean_absolute_difference_as_percent_of_the_mean_size": 19.3, "mean_absolute_difference_in_changes_between_members_as_percent_of_their_mean_size": 10.4}, "HSE06 against r²SCAN+rVV10": {"on_each_member's_sign": {"agree": 3, "disagree": 0}, "on_each_pair's_order": {"agree": 3, "disagree": 0}, "mean_difference": 5.03, "mean_absolute_difference_as_percent_of_the_mean_size": 14.4, "mean_absolute_difference_in_changes_between_members_as_percent_of_their_mean_size": 18.5}, "r²SCAN against r²SCAN+rVV10": {"on_each_member's_sign": {"agree": 2, "disagree": 0}, "on_each_pair's_order": {"agree": 1, "disagree": 0}, "mean_difference": 6.8, "mean_absolute_difference_as_percent_of_the_mean_size": 17.1, "mean_absolute_difference_in_changes_between_members_as_percent_of_their_mean_size": 6.7}}}, {"quantity": "the polar phase's gap, in eV", "methods_and_checks": ["DFT, from structures that the learned potential PET-MAD proposed. Each semilocal functional has its own relaxations, and any other method is a single point on those of r²SCAN+rVV10. The gap counts a defect's level. The nearest checks against measurements follow. The HSE06 gap, against a film of Hf0.5Zr0.5O2: 6% too high on 1 value (mark 10%). This met our marks."], "members": [{"member": "Hf0.5Zr0.5O2", "note": "Its own record lists a doubt. The cell that is listed as the polar phase is strongly distorted, and lies 30% of the way to the tetragonal phase.", "r²SCAN+rVV10": 2.38, "r²SCAN": 2.48, "PBEsol": 2.09, "LDA": 1.89, "HSE06": 3.56}, {"member": "HfO2", "note": "The polar phase isn't kept in r²SCAN. Its own record lists a doubt. The cell that is listed as the polar phase is strongly distorted, and lies 25% of the way to the tetragonal phase.", "r²SCAN+rVV10": 2.28, "PBEsol": 2.01, "LDA": 1.75, "HSE06": 3.45}, {"member": "ZrO2", "note": "Its own record lists a doubt. The cell that is listed as the polar phase is strongly distorted, and lies 27% of the way to the tetragonal phase.", "r²SCAN+rVV10": 2.36, "r²SCAN": 2.47, "PBEsol": 2.06, "LDA": 1.9, "HSE06": 3.54}], "agreement": {"margin": 0.03, "all methods": {"on_each_member's_sign": {"agree": 3, "disagree": 0}, "on_each_pair's_order": {"agree": 2, "disagree": 0, "too_close_to_tell": 1}}, "PBEsol against r²SCAN+rVV10": {"on_each_member's_sign": {"agree": 3, "disagree": 0}, "on_each_pair's_order": {"agree": 2, "disagree": 0, "too_close_to_tell": 1}, "mean_difference": -0.287, "mean_absolute_difference_as_percent_of_the_mean_size": 12.3, "mean_absolute_difference_in_changes_between_members_as_percent_of_their_mean_size": 30.0}, "LDA against r²SCAN+rVV10": {"on_each_member's_sign": {"agree": 3, "disagree": 0}, "on_each_pair's_order": {"agree": 2, "disagree": 0, "too_close_to_tell": 1}, "mean_difference": -0.493, "mean_absolute_difference_as_percent_of_the_mean_size": 21.1, "mean_absolute_difference_in_changes_between_members_as_percent_of_their_mean_size": 70.0}, "HSE06 against r²SCAN+rVV10": {"on_each_member's_sign": {"agree": 3, "disagree": 0}, "on_each_pair's_order": {"agree": 2, "disagree": 0, "too_close_to_tell": 1}, "mean_difference": 1.18, "mean_absolute_difference_as_percent_of_the_mean_size": 50.3, "mean_absolute_difference_in_changes_between_members_as_percent_of_their_mean_size": 10.0}, "r²SCAN against r²SCAN+rVV10": {"on_each_member's_sign": {"agree": 2, "disagree": 0}, "on_each_pair's_order": {"agree": 0, "disagree": 0, "too_close_to_tell": 1}, "mean_difference": 0.105, "mean_absolute_difference_as_percent_of_the_mean_size": 4.4, "mean_absolute_difference_in_changes_between_members_as_percent_of_their_mean_size": null}}}, {"quantity": "the barrier to uniform reversal across the cation planes, in meV per formula unit", "methods_and_checks": ["DFT, from structures that the learned potential PET-MAD proposed. Each semilocal functional has its own relaxations, and any other method is a single point on those of r²SCAN+rVV10. A barrier is its top over the starting state, so it leaves out the larger climb from any lower structure on the way. Barriers have no measured values. The nearest checks against measurements follow, for r²SCAN+rVV10. The steepest slope of a uniform reversal's energy against its polarisation, on the route where it's least, against the coercive fields along c of (111) HfO2 films with Ce, Y or Zr: 7.7 times as large on 5 values (mark 50%). This missed our marks. Films switch by nuclei and moving walls."], "members": [{"member": "Hf0.5Zr0.5O2", "note": "Its own record lists a doubt. The cell that is listed as the polar phase is strongly distorted, and lies 30% of the way to the tetragonal phase.", "r²SCAN+rVV10": 104.2, "r²SCAN": 125.4, "PBEsol": 104.4, "LDA": 91.5, "HSE06": 146.7}, {"member": "HfO2", "note": "The polar phase isn't kept in r²SCAN. Its own record lists a doubt. The cell that is listed as the polar phase is strongly distorted, and lies 25% of the way to the tetragonal phase.", "r²SCAN+rVV10": 124.5, "PBEsol": 123.2, "LDA": 115.7, "HSE06": 165.3}, {"member": "ZrO2", "note": "Its own record lists a doubt. The cell that is listed as the polar phase is strongly distorted, and lies 27% of the way to the tetragonal phase.", "r²SCAN+rVV10": 95.6, "r²SCAN": 115.0, "PBEsol": 95.5, "LDA": 83.2, "HSE06": 136.1}], "agreement": {"margin": 2.0, "all methods": {"on_each_member's_sign": {"agree": 3, "disagree": 0}, "on_each_pair's_order": {"agree": 3, "disagree": 0}}, "PBEsol against r²SCAN+rVV10": {"on_each_member's_sign": {"agree": 3, "disagree": 0}, "on_each_pair's_order": {"agree": 3, "disagree": 0}, "mean_difference": -0.4, "mean_absolute_difference_as_percent_of_the_mean_size": 0.5, "mean_absolute_difference_in_changes_between_members_as_percent_of_their_mean_size": 5.2}, "LDA against r²SCAN+rVV10": {"on_each_member's_sign": {"agree": 3, "disagree": 0}, "on_each_pair's_order": {"agree": 3, "disagree": 0}, "mean_difference": -11.3, "mean_absolute_difference_as_percent_of_the_mean_size": 10.5, "mean_absolute_difference_in_changes_between_members_as_percent_of_their_mean_size": 13.5}, "HSE06 against r²SCAN+rVV10": {"on_each_member's_sign": {"agree": 3, "disagree": 0}, "on_each_pair's_order": {"agree": 3, "disagree": 0}, "mean_difference": 41.3, "mean_absolute_difference_as_percent_of_the_mean_size": 38.2, "mean_absolute_difference_in_changes_between_members_as_percent_of_their_mean_size": 6.9}, "r²SCAN against r²SCAN+rVV10": {"on_each_member's_sign": {"agree": 2, "disagree": 0}, "on_each_pair's_order": {"agree": 1, "disagree": 0}, "mean_difference": 20.3, "mean_absolute_difference_as_percent_of_the_mean_size": 20.3, "mean_absolute_difference_in_changes_between_members_as_percent_of_their_mean_size": 20.9}}}, {"quantity": "the barrier on the lowest free path found, in meV per formula unit", "methods_and_checks": ["DFT, from structures that the learned potential PET-MAD proposed. Each semilocal functional has its own relaxations, and any other method is a single point on those of r²SCAN+rVV10. A barrier is its top over the starting state, so it leaves out the larger climb from any lower structure on the way. On a free path the rows of atoms needn't reverse in step, so its barrier depends on the cell's size. The main method is r²SCAN+rVV10. The other methods have only the saddle that is highest in the main one. Barriers have no measured values. The nearest checks against measurements follow, for r²SCAN+rVV10. The steepest slope of a uniform reversal's energy against its polarisation, on the route where it's least, against the coercive fields along c of (111) HfO2 films with Ce, Y or Zr: 7.7 times as large on 5 values (mark 50%). This missed our marks. Films switch by nuclei and moving walls."], "members": [{"member": "Hf0.5Zr0.5O2", "note": "Its own record lists a doubt. The cell that is listed as the polar phase is strongly distorted, and lies 30% of the way to the tetragonal phase.", "r²SCAN+rVV10": 23.1, "r²SCAN": 22.5, "PBEsol": 22.0, "LDA": 24.4, "HSE06": 20.6}, {"member": "HfO2", "note": "The polar phase isn't kept in r²SCAN. Its own record lists a doubt. The cell that is listed as the polar phase is strongly distorted, and lies 25% of the way to the tetragonal phase. In PET-MAD the free path passes through a structure 29 meV per formula unit below both polar states. The barrier that is given counts from the start, and the climb out of that structure is larger.", "r²SCAN+rVV10": 26.0, "PBEsol": 24.7, "LDA": 26.9, "HSE06": 23.5}, {"member": "ZrO2", "note": "Not every route had a reversed state to search towards. Its own record lists a doubt. The cell that is listed as the polar phase is strongly distorted, and lies 27% of the way to the tetragonal phase.", "r²SCAN+rVV10": 19.3, "r²SCAN": 22.3, "PBEsol": 19.2, "LDA": 18.1, "HSE06": 27.4}], "agreement": {"margin": 2.0, "all methods": {"on_each_member's_sign": {"agree": 3, "disagree": 0}, "on_each_pair's_order": {"agree": 1, "disagree": 2}}, "PBEsol against r²SCAN+rVV10": {"on_each_member's_sign": {"agree": 3, "disagree": 0}, "on_each_pair's_order": {"agree": 3, "disagree": 0}, "mean_difference": -0.833, "mean_absolute_difference_as_percent_of_the_mean_size": 3.7, "mean_absolute_difference_in_changes_between_members_as_percent_of_their_mean_size": 17.9}, "LDA against r²SCAN+rVV10": {"on_each_member's_sign": {"agree": 3, "disagree": 0}, "on_each_pair's_order": {"agree": 3, "disagree": 0}, "mean_difference": 0.333, "mean_absolute_difference_as_percent_of_the_mean_size": 5.0, "mean_absolute_difference_in_changes_between_members_as_percent_of_their_mean_size": 37.3}, "HSE06 against r²SCAN+rVV10": {"on_each_member's_sign": {"agree": 3, "disagree": 0}, "on_each_pair's_order": {"agree": 1, "disagree": 2}, "mean_difference": 1.03, "mean_absolute_difference_as_percent_of_the_mean_size": 19.2, "mean_absolute_difference_in_changes_between_members_as_percent_of_their_mean_size": 158.2}, "r²SCAN against r²SCAN+rVV10": {"on_each_member's_sign": {"agree": 2, "disagree": 0}, "on_each_pair's_order": {"agree": 0, "disagree": 0, "too_close_to_tell": 1}, "mean_difference": 1.2, "mean_absolute_difference_as_percent_of_the_mean_size": 8.5, "mean_absolute_difference_in_changes_between_members_as_percent_of_their_mean_size": 94.7}}}, {"quantity": "the polarisation that reverses by the tetragonal structure, in μC/cm²", "methods_and_checks": ["DFT, from structures that the learned potential PET-MAD proposed. Each semilocal functional has its own relaxations, and any other method is a single point on those of r²SCAN+rVV10. The nearest checks against measurements follow, for r²SCAN+rVV10. The polarisation by the tetragonal route, against spontaneous ones inferred from Y-doped HfO2 films: 12% off on 3 values (mark 20%). This met our marks. That polarisation, against √3 times the remanent one of (111) HfO2 films with Ce, Y or Zr: 2.1 times as large on 5 values (mark 20%); the changes are 46% off; 2 of 2 go the right way. This missed our marks. A remanent value counts only the part of a film that is polar and switches."], "members": [{"member": "Hf0.5Zr0.5O2", "note": "Its own record lists a doubt. The cell that is listed as the polar phase is strongly distorted, and lies 30% of the way to the tetragonal phase.", "r²SCAN+rVV10": 33.3, "r²SCAN": 29.2, "PBEsol": 34.0, "LDA": 38.8}, {"member": "HfO2", "note": "The polar phase isn't kept in r²SCAN. Its own record lists a doubt. The cell that is listed as the polar phase is strongly distorted, and lies 25% of the way to the tetragonal phase.", "r²SCAN+rVV10": 34.3, "PBEsol": 35.4, "LDA": 41.7}, {"member": "ZrO2", "note": "No value, as the reversed state relaxed to a structure nearer to the tetragonal phase."}], "agreement": {"margin": 0.3, "all methods": {"on_each_member's_sign": {"agree": 2, "disagree": 0}, "on_each_pair's_order": {"agree": 1, "disagree": 0}}, "PBEsol against r²SCAN+rVV10": {"on_each_member's_sign": {"agree": 2, "disagree": 0}, "on_each_pair's_order": {"agree": 1, "disagree": 0}, "mean_difference": 0.9, "mean_absolute_difference_as_percent_of_the_mean_size": 2.7, "mean_absolute_difference_in_changes_between_members_as_percent_of_their_mean_size": 40.0}, "LDA against r²SCAN+rVV10": {"on_each_member's_sign": {"agree": 2, "disagree": 0}, "on_each_pair's_order": {"agree": 1, "disagree": 0}, "mean_difference": 6.45, "mean_absolute_difference_as_percent_of_the_mean_size": 19.1, "mean_absolute_difference_in_changes_between_members_as_percent_of_their_mean_size": 190.0}}}, {"quantity": "the polarisation that reverses across the cation planes, in μC/cm²", "methods_and_checks": ["DFT, from structures that the learned potential PET-MAD proposed. Each semilocal functional has its own relaxations, and any other method is a single point on those of r²SCAN+rVV10. The nearest checks against measurements follow, for r²SCAN+rVV10. The polarisation by the tetragonal route, against spontaneous ones inferred from Y-doped HfO2 films: 12% off on 3 values (mark 20%). This met our marks. That polarisation, against √3 times the remanent one of (111) HfO2 films with Ce, Y or Zr: 2.1 times as large on 5 values (mark 20%); the changes are 46% off; 2 of 2 go the right way. This missed our marks. A remanent value counts only the part of a film that is polar and switches."], "members": [{"member": "Hf0.5Zr0.5O2", "note": "Its own record lists a doubt. The cell that is listed as the polar phase is strongly distorted, and lies 30% of the way to the tetragonal phase.", "r²SCAN+rVV10": 84.9, "r²SCAN": 88.5, "PBEsol": 84.6, "LDA": 79.1}, {"member": "HfO2", "note": "The polar phase isn't kept in r²SCAN. Its own record lists a doubt. The cell that is listed as the polar phase is strongly distorted, and lies 25% of the way to the tetragonal phase.", "r²SCAN+rVV10": 83.0, "PBEsol": 83.1, "LDA": 80.1}, {"member": "ZrO2", "note": "Its own record lists a doubt. The cell that is listed as the polar phase is strongly distorted, and lies 27% of the way to the tetragonal phase.", "r²SCAN+rVV10": 83.6, "r²SCAN": 86.6, "PBEsol": 83.2, "LDA": 78.5}], "agreement": {"margin": 0.3, "all methods": {"on_each_member's_sign": {"agree": 3, "disagree": 0}, "on_each_pair's_order": {"agree": 1, "disagree": 2}}, "PBEsol against r²SCAN+rVV10": {"on_each_member's_sign": {"agree": 3, "disagree": 0}, "on_each_pair's_order": {"agree": 2, "disagree": 0, "too_close_to_tell": 1}, "mean_difference": -0.2, "mean_absolute_difference_as_percent_of_the_mean_size": 0.3, "mean_absolute_difference_in_changes_between_members_as_percent_of_their_mean_size": 26.3}, "LDA against r²SCAN+rVV10": {"on_each_member's_sign": {"agree": 3, "disagree": 0}, "on_each_pair's_order": {"agree": 1, "disagree": 2}, "mean_difference": -4.6, "mean_absolute_difference_as_percent_of_the_mean_size": 5.5, "mean_absolute_difference_in_changes_between_members_as_percent_of_their_mean_size": 152.6}, "r²SCAN against r²SCAN+rVV10": {"on_each_member's_sign": {"agree": 2, "disagree": 0}, "on_each_pair's_order": {"agree": 1, "disagree": 0}, "mean_difference": 3.3, "mean_absolute_difference_as_percent_of_the_mean_size": 3.9, "mean_absolute_difference_in_changes_between_members_as_percent_of_their_mean_size": 46.2}}}]}